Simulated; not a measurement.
{"material": "amorphous Si₀.₇Hf₀.₃O₁.₂₂N₀.₅₂ on Si", "family": "amorphous insulators on silicon, germanium and other cubic channels", "design": {"channel": "Si", "host": "Si", "guest": "Hf", "share": 0.3, "nitrogen": 0.3}, "what": "one cell of amorphous Si₀.₇Hf₀.₃O₁.₂₂N₀.₅₂", "formula": "Hf13N22O53Si30", "method": "Quenched from the melt with the learned potential PET-MAD, which also gave the vibrations, and relaxed with its cell in r²SCAN (our DFT code). The gap with vibrations is from one snapshot, so its difference from the gap at rest is noisy. A gap is at Γ. It passes over one filled level for every 20 anions, and up to as many empty ones that are spread over fewer than ten atoms. The optical permittivity is from r²SCAN in VASP.", "check_against_measurements": {"summary": "This method failed its check, against internal photoemission from one group on 12 channels and photoemission from seven groups on silicon. Between channels, a change in the insulator's conduction edge over the channel's valence edge was 0.68 eV off (root mean square), where 0.5 was allowed and predicting no change gives 0.70. A change of insulator was 0.69 eV off for electrons, against 0.64, and 0.87 for holes, against 0.92. Without silica, both were about twice as far off as predicting no change. Against internal photoemission, the conduction edges of insulators other than silica lay 0.5 eV too low on silicon, on average, and 0.5 eV too high on germanium. Barriers for holes were 0.7 eV too high on average, and Al₂O₃'s and HfO₂'s on silicon 0.9 to 2.3 eV too high. Nine of the alloy channels weren't compared, SiGe among them. The channel's gap, which the barrier for electrons subtracts, is unchecked, as are the density, the permittivity and the bonds.", "properties": {}}, "caveats": ["By our own rule, a cell is partly crystallised if its cations' strongest Bragg peak is over half a perfect crystal's. Glassy ones have 0.15 to 0.4 of it, and some lie between.", "The hybrid's gaps of these glasses can miss those of real films by about 2 eV either way. Silica's is 9.9 eV against a measured 8.9 (Afanas'ev and Stesmans, 2000)."], "quench_ps": 14.1, "partly_crystallised": false, "density_g_cm3": 4.395, "optical_permittivity_zz": 3.094, "gap_ev": {"r2scan": 4.107, "hse06": 5.061, "dielectric_dependent_pbe0": 6.457, "dielectric_dependent_pbe0_with_vibrations": 6.321}, "cations": {"Hf": {"anions_around": 5.615, "median_bond_angstrom": 2.111}, "Si": {"anions_around": 4.0, "median_bond_angstrom": 1.641}}, "largest_force_left_ev_angstrom": 0.04, "structure_from_learned_potential": {"lattice_angstrom": [[11.827, 0.0, 0.0], [0.0, 11.827, 0.0], [0.0, 0.0, 11.827]], "sites_fractional": [["N", 0.4555, 0.3035, 0.0098], ["O", 0.1033, 0.4721, 0.6529], ["N", 0.4788, 0.7868, 0.1507], ["O", 0.0557, 0.4267, 0.1832], ["N", 0.9833, 0.1171, 0.3782], ["O", 0.4131, 0.2297, 0.4065], ["O", 0.2958, 0.9152, 0.09], ["Si", 0.8531, 0.8438, 0.4834], ["O", 0.5498, 0.8497, 0.3844], ["O", 0.5671, 0.6568, 0.4907], ["O", 0.6543, 0.2936, 0.1816], ["N", 0.6573, 0.6694, 0.2674], ["O", 0.3593, 0.1932, 0.6144], ["N", 0.677, 0.7054, 0.0584], ["Si", 0.1647, 0.185, 0.8167], ["O", 0.1501, 0.1092, 0.704], ["Si", 0.2617, 0.8268, 0.9868], ["Si", 0.0884, 0.8444, 0.8135], ["O", 0.8803, 0.6804, 0.2063], ["O", 0.188, 0.8413, 0.7189], ["O", 0.0266, 0.7212, 0.8176], ["Si", 0.0903, 0.5843, 0.5512], ["Si", 0.4818, 0.8855, 0.2516], ["Hf", 0.7318, 0.5764, 0.9298], ["Si", 0.5175, 0.3193, 0.4351], ["O", 0.155, 0.3219, 0.346], ["Si", 0.5614, 0.6766, 0.1544], ["O", 0.5202, 0.9925, 0.1735], ["O", 0.2369, 0.6942, 0.0179], ["Hf", 0.6115, 0.0041, 0.7629], ["Hf", 0.2456, 0.2471, 0.2231], ["Si", 0.0413, 0.0464, 0.2587], ["O", 0.1124, 0.506, 0.9805], ["O", 0.7763, 0.0011, 0.7734], ["Si", 0.7225, 0.2618, 0.2934], ["O", 0.2326, 0.0982, 0.4631], ["Hf", 0.4782, 0.9434, 0.0114], ["O", 0.9607, 0.813, 0.4067], ["N", 0.7477, 0.5082, 0.0926], ["O", 0.0846, 0.2994, 0.7845], ["Si", 0.7158, 0.8173, 0.9741], ["N", 0.8611, 0.8442, 0.6284], ["Hf", 0.1693, 0.5266, 0.2886], ["N", 0.4909, 0.3034, 0.7825], ["N", 0.2583, 0.5965, 0.8091], ["Hf", 0.6097, 0.6956, 0.6465], ["O", 0.7876, 0.7443, 0.8795], ["O", 0.1138, 0.1308, 0.9314], ["N", 0.5788, 0.8793, 0.636], ["Si", 0.0287, 0.353, 0.6721], ["Si", 0.422, 0.4921, 0.266], ["Hf", 0.9986, 0.2852, 0.2976], ["Hf", 0.3151, 0.7404, 0.6811], ["N", 0.9113, 0.9794, 0.2297], ["N", 0.4736, 0.6419, 0.728], ["O", 0.3272, 0.5752, 0.3183], ["O", 0.9814, 0.8486, 0.0783], ["Si", 0.3605, 0.2832, 0.7157], ["N", 0.1318, 0.9391, 0.2569], ["O", 0.9908, 0.3007, 0.013], ["Si", 0.7941, 0.4533, 0.7321], ["Si", 0.2329, 0.5197, 0.6905], ["O", 0.6145, 0.1471, 0.6754], ["O", 0.5848, 0.4967, 0.9171], ["O", 0.7004, 0.3571, 0.7104], ["O", 0.9876, 0.9358, 0.7948], ["Si", 0.635, 0.7253, 0.3943], ["Hf", 0.0075, 0.7916, 0.2408], ["O", 0.6078, 0.8778, 0.9124], ["O", 0.8036, 0.9664, 0.4399], ["O", 0.9772, 0.641, 0.5931], ["O", 0.7502, 0.7548, 0.46], ["O", 0.3793, 0.8214, 0.5501], ["Si", 0.5928, 0.281, 0.6814], ["O", 0.3014, 0.0946, 0.2097], ["Hf", 0.4359, 0.5021, 0.8164], ["O", 0.1212, 0.6712, 0.2355], ["Si", 0.8986, 0.955, 0.0856], ["N", 0.3429, 0.3921, 0.1993], ["O", 0.3568, 0.9056, 0.3053], ["Si", 0.0276, 0.1675, 0.0309], ["O", 0.7741, 0.9198, 0.0417], ["O", 0.9394, 0.0564, 0.6147], ["O", 0.3745, 0.8415, 0.9116], ["Si", 0.2655, 0.9632, 0.2207], ["N", 0.2107, 0.3107, 0.0563], ["Si", 0.7621, 0.6319, 0.1681], ["O", 0.3353, 0.4944, 0.9768], ["N", 0.499, 0.0795, 0.8996], ["Si", 0.3397, 0.3737, 0.0544], ["N", 0.508, 0.5401, 0.1582], ["Si", 0.2237, 0.5792, 0.9458], ["O", 0.6399, 0.2733, 0.4006], ["O", 0.4519, 0.0277, 0.4956], ["N", 0.0673, 0.1673, 0.1761], ["N", 0.328, 0.4186, 0.6931], ["O", 0.493, 0.4357, 0.3699], ["O", 0.0808, 0.5294, 0.429], ["O", 0.8341, 0.4615, 0.8638], ["Si", 0.4881, 0.8988, 0.525], ["Hf", 0.0821, 0.1161, 0.5501], ["Si", 0.3611, 0.1317, 0.4926], ["Hf", 0.8906, 0.7036, 0.7214], ["O", 0.7563, 0.1289, 0.2947], ["Hf", 0.598, 0.4124, 0.0813], ["O", 0.8398, 0.3315, 0.3115], ["N", 0.2228, 0.6247, 0.5898], ["Si", 0.8892, 0.9665, 0.7032], ["O", 0.904, 0.4037, 0.6658], ["O", 0.1507, 0.8777, 0.9299], ["O", 0.5327, 0.3364, 0.5697], ["Si", 0.8525, 0.048, 0.3434], ["Si", 0.4425, 0.2123, 0.8965], ["O", 0.9266, 0.0751, 0.0235], ["N", 0.7474, 0.591, 0.7088], ["Si", 0.0901, 0.3892, 0.0523], ["N", 0.3032, 0.2219, 0.834], ["O", 0.0498, 0.2775, 0.5614]]}, "structure_after_r2scan": {"lattice_angstrom": [[11.99, -0.025, -0.083], [-0.025, 11.71, 0.013], [-0.083, 0.013, 11.622]], "sites_fractional": [["N", 0.4508, 0.3063, 0.0173], ["O", 0.0996, 0.4695, 0.6512], ["N", 0.4807, 0.7887, 0.1476], ["O", 0.06, 0.423, 0.187], ["N", 0.9852, 0.1145, 0.3795], ["O", 0.4165, 0.2325, 0.4065], ["O", 0.2969, 0.9175, 0.0897], ["Si", 0.8545, 0.8388, 0.483], ["O", 0.5507, 0.8503, 0.3838], ["O", 0.5634, 0.6569, 0.4897], ["O", 0.6561, 0.294, 0.1848], ["N", 0.6578, 0.6696, 0.2668], ["O", 0.3633, 0.1902, 0.6159], ["N", 0.6762, 0.706, 0.0562], ["Si", 0.1669, 0.1839, 0.8193], ["O", 0.154, 0.106, 0.7052], ["Si", 0.2622, 0.8298, 0.9844], ["Si", 0.0852, 0.8448, 0.8125], ["O", 0.879, 0.6801, 0.2045], ["O", 0.1804, 0.8409, 0.7134], ["O", 0.0242, 0.7204, 0.8191], ["Si", 0.0843, 0.582, 0.5466], ["Si", 0.4805, 0.8864, 0.2518], ["Hf", 0.7297, 0.5739, 0.9295], ["Si", 0.5229, 0.3196, 0.4363], ["O", 0.1621, 0.3214, 0.3543], ["Si", 0.5615, 0.6775, 0.1523], ["O", 0.5166, 0.9969, 0.1756], ["O", 0.2374, 0.6969, 0.0179], ["Hf", 0.6136, 0.0056, 0.7632], ["Hf", 0.2427, 0.2478, 0.226], ["Si", 0.0428, 0.0455, 0.2587], ["O", 0.1121, 0.509, 0.9804], ["O", 0.7769, 0.0029, 0.7707], ["Si", 0.7259, 0.2599, 0.2977], ["O", 0.2351, 0.0991, 0.4608], ["Hf", 0.4766, 0.9454, 0.0107], ["O", 0.9606, 0.8065, 0.4066], ["N", 0.745, 0.5064, 0.0926], ["O", 0.0848, 0.2959, 0.7827], ["Si", 0.7141, 0.8179, 0.9703], ["N", 0.8643, 0.8409, 0.6301], ["Hf", 0.1791, 0.5248, 0.2921], ["N", 0.4883, 0.3069, 0.785], ["N", 0.2555, 0.5981, 0.8053], ["Hf", 0.6061, 0.6944, 0.648], ["O", 0.7796, 0.744, 0.8715], ["O", 0.1164, 0.1293, 0.9353], ["N", 0.5802, 0.8808, 0.6364], ["Si", 0.0262, 0.3488, 0.669], ["Si", 0.4222, 0.4974, 0.269], ["Hf", 0.0028, 0.2904, 0.3127], ["Hf", 0.3089, 0.7424, 0.6784], ["N", 0.9143, 0.9774, 0.2275], ["N", 0.4692, 0.6431, 0.7281], ["O", 0.3334, 0.5817, 0.3282], ["O", 0.9828, 0.8457, 0.0736], ["Si", 0.3596, 0.2841, 0.7151], ["N", 0.1328, 0.9379, 0.2572], ["O", 0.9921, 0.3024, 0.0094], ["Si", 0.7958, 0.4528, 0.7286], ["Si", 0.2289, 0.5187, 0.6858], ["O", 0.6113, 0.1494, 0.6763], ["O", 0.5843, 0.4929, 0.9154], ["O", 0.7036, 0.3515, 0.7269], ["O", 0.9855, 0.9374, 0.8], ["Si", 0.635, 0.7248, 0.395], ["Hf", 0.0095, 0.7872, 0.2388], ["O", 0.6058, 0.881, 0.9117], ["O", 0.8061, 0.962, 0.4377], ["O", 0.9717, 0.6353, 0.5901], ["O", 0.7497, 0.751, 0.4625], ["O", 0.3797, 0.824, 0.5501], ["Si", 0.5924, 0.2844, 0.6875], ["O", 0.3005, 0.0954, 0.2145], ["Hf", 0.4327, 0.5026, 0.8172], ["O", 0.1236, 0.6676, 0.2364], ["Si", 0.9017, 0.9534, 0.0812], ["N", 0.3314, 0.4045, 0.2034], ["O", 0.3571, 0.9012, 0.306], ["Si", 0.0294, 0.1694, 0.0324], ["O", 0.778, 0.9192, 0.0362], ["O", 0.943, 0.0551, 0.6147], ["O", 0.3717, 0.8439, 0.9063], ["Si", 0.2652, 0.9623, 0.2231], ["N", 0.2098, 0.3123, 0.0547], ["Si", 0.7609, 0.6313, 0.1687], ["O", 0.333, 0.4979, 0.9768], ["N", 0.4991, 0.0829, 0.9008], ["Si", 0.3357, 0.3781, 0.0574], ["N", 0.506, 0.5411, 0.1574], ["Si", 0.222, 0.5816, 0.9438], ["O", 0.6431, 0.2695, 0.4055], ["O", 0.4535, 0.0287, 0.4913], ["N", 0.0689, 0.1713, 0.1804], ["N", 0.325, 0.4192, 0.6884], ["O", 0.4998, 0.4353, 0.3664], ["O", 0.0749, 0.5212, 0.4243], ["O", 0.8477, 0.4791, 0.8574], ["Si", 0.4887, 0.8996, 0.5244], ["Hf", 0.0854, 0.1103, 0.5502], ["Si", 0.3629, 0.132, 0.4904], ["Hf", 0.8891, 0.6969, 0.7219], ["O", 0.7593, 0.1264, 0.294], ["Hf", 0.5953, 0.4116, 0.0836], ["O", 0.8428, 0.3293, 0.3178], ["N", 0.2158, 0.6248, 0.5837], ["Si", 0.8893, 0.9661, 0.704], ["O", 0.9011, 0.3953, 0.6617], ["O", 0.1519, 0.8811, 0.9278], ["O", 0.538, 0.3439, 0.5726], ["Si", 0.8561, 0.0459, 0.3424], ["Si", 0.4401, 0.2153, 0.9009], ["O", 0.9295, 0.0762, 0.0214], ["N", 0.7421, 0.5865, 0.6982], ["Si", 0.0908, 0.3903, 0.0524], ["N", 0.3034, 0.2228, 0.8357], ["O", 0.0471, 0.2735, 0.5553]]}, "run_times": ["r²SCAN and HSE06 on the channel's crystal in our DFT code (8 atoms): 26 s on 16 vCPUs (Intel Xeon).", "melt, quench and vibrations of the glass with PET-MAD, 6 runs (118 atoms): 1,035 to 2,835 s each on 4 vCPUs (AMD EPYC, Intel Xeon).", "r²SCAN relaxation of the glass in our DFT code, 6 runs (118 atoms): 209 to 656 s each on 16 vCPUs (AMD EPYC, Intel Xeon).", "levels of the glass in our DFT code, once with HSE06 and twice with dielectric-dependent PBE0, 6 runs (118 atoms): 405 to 1,220 s each on 16 vCPUs (AMD EPYC, Intel Xeon).", "melt and quench of the insulator on the channel with PET-MAD, 10 runs (231 atoms): 681 to 1,693 s each on 16 vCPUs (AMD EPYC, Intel Xeon).", "r²SCAN relaxation of the stack in our DFT code, 10 runs (231 atoms): 125 to 315 s each on 16 vCPUs (AMD EPYC, Intel Xeon)."]}